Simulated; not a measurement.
{"material": "Pm-3n W(100) on Cmcm ZrSi₂(010)", "family": "joints between two conductors", "design": {"substrate": "ZrSi2", "film": "W Pm-3n", "fit": 1}, "method": "One abrupt interface between two stoichiometric slabs in vacuum, at 0 K, with the film strained to the substrate. Indices are on the axes of each space group's standard setting. Each crystal was relaxed beforehand in r²SCAN+rVV10 in VASP. The learned potential PET-MAD ranked its faces and endings, and with D3 chose the arrangement, and but for magnetic metals and some other magnets set the film's thinning and inner displacements and each slab's far face, which DFT holds as they are. r²SCAN+rVV10 in our DFT code (PAW, 480 eV, dipole correction) relaxed up to 6 Å on each side of the interface, and the same atoms of each slab alone, for up to three pairs of endings. The values are those of the pair with the highest work of separation less the cost of its two cuts, which is the potential's less what the bare slabs gain in DFT.", "check_against_measurements": {"summary": "The works were compared with published values for 30 pairs. The 6 pairs of solid elements, whose values rest on estimated surface energies, were 0.27 J/m² off (root mean square), but the 24 of a metal on a carbide, nitride or boride, mostly measured as liquid drops and then raised by 28% (the median by which the solid metals' calculated surface energies exceed their liquids' measured surface tensions), were 1.3 J/m² too high on average, and their differences hardly beat predicting none (1.15 against 1.26 J/m²). The work functions of 41 faces, nearly all of elements, were 0.31 eV off, and 0.11 eV too low on average. Works between other compounds, and the distance, are unchecked. About a fifth of the library was added after this comparison: most of its magnets, ordered alloys and semimetals, every crystal of over 24 atoms, and those with Pr, Nd or a noble gas.", "properties": {"work of separation": {"bar": "missed, with an error in a change of 1.18 J/m², against a bar of 0.45 and 1.44 for predicting no change", "least_change_taken_as_resolved": "1.45 J/m²"}, "contact potential": {"bar": "missed, with an error in a change of 0.41 eV, against a bar of 0.30 and 0.82 for predicting no change", "least_change_taken_as_resolved": "0.45 eV"}}}, "warnings": ["Nothing tests how far the two crystals would react in time, or whether this interface could be grown. Other faces, endings or oxygen contents can give very different values."], "substrate": {"formula": "ZrSi2", "space_group": "Cmcm", "lattice_lengths_A": [3.682, 14.811, 3.664], "face": "(010)", "cells_in_the_ending": 1, "outer_planes_before_relaxing": "Si₂, Zr at 2.1 Å, Si at 2.9 Å", "on_the_relaxed_bare_face": "each element's outermost atom lies at a depth of 0.0 Å for Si and 2.2 Å for Zr", "bare_work_function_eV": 5.46}, "film": {"formula": "W", "space_group": "Pm-3n", "lattice_lengths_A": [5.037, 5.037, 5.037], "face": "(100)", "cells_in_the_ending": 1, "outer_planes_before_relaxing": "W₃, W at 1.3 Å, W₃ at 2.5 Å", "note": "The lattice lengths are the unstrained crystal's, and the bare levels the strained film's.", "bare_work_function_eV": 4.92}, "fit": "1 cell of W(100) on 2 of ZrSi₂(010), with [001] along [101], in 27.0 Å² and 44 atoms; the film is strained by +3.4% and +2.9% in the plane and −1.6% along its normal", "values": {"work_of_separation_J_per_m2": 5.63, "shortest_distance_across_A": 2.53, "contact_potential_eV": -0.54}, "standard_errors": {"work_of_separation_J_per_m2": 0.1, "contact_potential_eV": 0.61, "shortest_distance_across_A": 0.04}, "definitions": {"work_of_separation_J_per_m2": "The energy to part the interface into two relaxed slabs, with the film still strained.", "shortest_distance_across_A": "The shortest distance between an atom of the substrate and one of the film.", "contact_potential_eV": "The film's work function less the substrate's, on the bare faces that join.", "standard_errors": "Rough allowances for tied endings, a field in a slab, charge in r²SCAN's bands or a semimetal's gap on the k-mesh. They aren't statistical, and leave out the method's own error."}, "search": ["the learned potential PET-MAD, with D3's dispersion, relaxed 48 placings of 6 pairs of endings, and has a work of separation of 5.54 J/m² for this one", "ZrSi₂ ends, before relaxing and in one cell of its face, in Si₂, Zr at 2.1 Å, Si at 2.9 Å", "W ends, before relaxing and in one cell of its face, in W₃, W at 1.3 Å, W₃ at 2.5 Å"], "other_endings": ["in the same DFT with ZrSi₂ ending in Si, Zr at 0.8 Å, Si₂ at 2.9 Å, which ranks 0.07 J/m² behind: contact potential +0.67 eV and work of separation 5.44 J/m², with a bare work function of 4.25 eV for ZrSi₂ and W–Si nearest across (its joined cell's furthest atom, of Si, moved 0.46 Å)", "in the same DFT with W ending in W, W₃ at 1.3 Å, W at 2.5 Å, which ranks 0.25 J/m² behind: contact potential −1.04 eV and work of separation 5.38 J/m², with a bare work function of 4.42 eV for W and W–Si nearest across (its joined cell's furthest atom, of W, moved 0.22 Å)", "another pair of endings ties with the first, in this ranking or in the potential's alone, so its values could have come first"], "bonding": "shortest distance across 2.53 Å (W–Si, the film's atom first); contacts within 1.17 times their covalent radii and 0.7 Å of both atoms' shortest: W–Si 44.5 per nm² at 2.53–3.17 Å", "structure": {"cell_A": [[3.664, 3.682, 0.0], [-3.664, 3.682, 0.0], [0.0, 0.0, 38.4]], "symbols": "Zr Si Si Zr Si Si Zr Si Si Zr Si Si Zr Si Si Zr Si Si Zr Si Si Zr Si Si W W W W W W W W W W W W W W W W W W W W", "substrate_atoms": 24, "positions_from_the_learned_potential_A": [[-0.92, 3.68, 6.57], [0.91, 1.84, 6.91], [-0.92, 5.52, 8.6], [-2.75, 3.68, 9.51], [0.92, 1.84, 11.62], [-0.92, 3.68, 11.62], [-0.92, 5.52, 13.76], [-2.75, 3.68, 14.55], [2.76, 3.71, 16.08], [0.95, 1.88, 16.88], [0.94, 3.56, 19.22], [-1.05, 5.55, 19.21], [2.74, 3.68, 6.57], [0.91, 5.52, 6.91], [-0.92, 1.84, 8.6], [0.91, 3.68, 9.51], [0.92, 5.52, 11.62], [2.75, 3.68, 11.62], [-0.92, 1.84, 13.76], [0.92, 3.68, 14.55], [-0.92, 3.68, 16.08], [0.89, 5.51, 16.85], [-2.73, 3.6, 18.88], [-1.01, 1.88, 18.89], [1.56, 2.52, 31.83], [-0.27, 0.67, 30.85], [-1.19, 3.42, 30.63], [0.65, 5.28, 30.63], [1.56, 2.51, 29.49], [-0.27, 4.35, 28.24], [-3.03, 3.44, 28.25], [-1.18, 1.58, 28.25], [1.56, 2.51, 26.99], [-0.27, 0.67, 25.77], [-1.19, 3.43, 25.77], [0.64, 5.27, 25.77], [1.56, 2.51, 24.46], [-0.27, 4.35, 23.34], [-3.02, 3.44, 23.33], [-1.18, 1.58, 23.33], [1.52, 2.46, 21.89], [-0.38, 0.55, 20.89], [-1.14, 3.47, 20.92], [0.68, 5.3, 21.08]], "relaxed_positions_A": [[-0.92, 3.68, 6.57], [0.91, 1.84, 6.91], [-0.92, 5.52, 8.6], [-2.75, 3.68, 9.51], [0.92, 1.84, 11.62], [-0.92, 3.68, 11.62], [-0.92, 5.52, 13.76], [-2.75, 3.68, 14.55], [2.77, 3.72, 16.1], [0.97, 1.89, 16.89], [0.94, 3.61, 19.2], [-0.98, 5.56, 19.2], [2.74, 3.68, 6.57], [0.91, 5.52, 6.91], [-0.92, 1.84, 8.6], [0.91, 3.68, 9.51], [0.92, 5.52, 11.62], [2.75, 3.68, 11.62], [-0.92, 1.84, 13.76], [0.92, 3.68, 14.55], [-0.91, 3.69, 16.09], [0.91, 5.53, 16.88], [-2.73, 3.68, 18.94], [-0.92, 1.86, 18.94], [1.41, 2.35, 31.96], [-0.42, 0.5, 30.98], [-1.34, 3.25, 30.76], [0.5, 5.11, 30.76], [1.41, 2.34, 29.62], [-0.42, 4.18, 28.37], [-3.18, 3.27, 28.38], [-1.33, 1.41, 28.38], [1.41, 2.34, 27.12], [-0.43, 0.5, 25.9], [-1.34, 3.26, 25.9], [0.49, 5.1, 25.9], [1.4, 2.33, 24.58], [-0.44, 4.16, 23.46], [-3.19, 3.25, 23.44], [-1.35, 1.4, 23.44], [1.34, 2.26, 22.04], [-0.6, 0.32, 20.93], [-1.31, 3.29, 21.03], [0.51, 5.11, 21.22]], "largest_force_eV_per_A": 0.065}, "run_times": ["structure search with the learned potential PET-MAD and D3 (44 atoms): 128 s on 16 vCPUs (AMD EPYC).", "r²SCAN+rVV10 relaxation of a slab in our DFT code, 7 runs (20 to 44 atoms): 26 to 208 s each on 16 vCPUs (AMD EPYC).", "r²SCAN+rVV10 single point of a slab in our DFT code, 7 runs (20 to 44 atoms): 11 to 46 s each on 16 vCPUs (AMD EPYC)."]}